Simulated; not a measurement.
{"formula": "Cs3Sc3NpS8", "space_group": "R-3m", "property": "magnetic ordering temperature, exchange couplings and magnons", "method": {"name": "r²SCAN+rVV10 fit to collinear orders' energies, with a classical Monte Carlo", "program": "The DFT code and UppASD 6.0.2", "known_error": "Our tests had too few crystals with such spins to give its error."}, "notes": ["These values belong to the calculated collinear order, which may well not be the real one, and another order would have others.", "The couplings are from the energies of collinear orders, with the relaxed crystal held. 6 runs were made, in cells of up to 30 atoms. The k-meshes have 12 to 16 points.", "The Curie–Weiss temperature is much rougher than an ordering temperature, and can have the wrong sign where couplings compete.", "With the same couplings, quantum spins S would have mean-field and Curie–Weiss temperatures (S + 1)/S times as large as these classical ones.", "The remaining notes are on the crystal's structure and ground state.", "A partly filled 5f shell has several states in r²SCAN, and a calculation can end in one that is up to 0.1 eV per atom above the lowest, with another gap and another ranking of the magnetic orders.", "The ground state's moments on neptunium are the spins alone, without the orbital moments that spin–orbit coupling brings. The real moments on neptunium, and their order, may be quite different, or they may vanish.", "r²SCAN puts the filled 5f levels of neptunium too high and the empty ones too low, so the real gap may be much wider than r²SCAN's.", "r²SCAN+rVV10 can choose the wrong magnetic order, or give one to a crystal that really has none."], "caution": "Some of these results are doubtful; see the notes after them.", "structure": {"cell": {"a": 7.679, "c": 24.265}, "sites": [["Cs", "9d", 0.5, 0, 0.5], ["Sc", "9e", 0.5, 0, 0], ["Np", "3a", 0, 0, 0], ["S", "6c", 0, 0, 0.2762], ["S", "18h", 0.162, 0.838, 0.6075]], "relaxed_in": "r²SCAN+rVV10", "starting_structure": "a calculated one from the Alexandria database"}, "values": {"neel_temperature_K": null}, "ground_state": {"method": "r²SCAN+rVV10", "program": "dft", "energy_above_hull_meV_per_atom": 5, "magnetic_order": "antiferromagnetic"}, "notes_on_the_results": {"notes": ["Because of the f moments of Np, none of the figures below is given as a value.", "They are fitted to E = −Σ J e·e over pairs of unit vectors, so a positive J favours parallel spins. There are 2 couplings, out to 9.2 Å, which take in those of longer bonds. The fit misses the energies by 0.00 meV per spin, where those energies span 2.3 meV per spin. The spins are Np 3.0 μB, by the orders' net moments. Spin–orbit coupling is left out, and the functional describes the f moments of Np badly, so what follows may be far from the truth.", "The chief couplings in meV, each with the first atom's number of such neighbours and how their spins lie: Np–Np −0.57 (6 at 7.68 Å, 67% opposed), 0.00 (6 at 9.22 Å, 33% opposed).", "All of one atom's couplings add up to: Np +1.14 meV. In such a sum each counts as positive where it favours this order. In the model, parallel spins lie 2.3 meV per spin above this order, with the structure held.", "Cooled in UppASD, the model ends in a spiral or canted state, 0.28 meV per spin below this order. That gain is 32.9% of the cooled state's energy. In that state the Np–Np pairs at 7.68 Å that are parallel in this order have a mean cosine of −0.50, and the Np–Np pairs at 7.68 Å that are opposed in this order have a mean cosine of −0.50.", "In a classical Monte Carlo (UppASD) the cooled state orders at 2.0 K, against 6.6 K in mean field. That state isn't the collinear order that was calculated. In one direction its order has next to no stiffness, since its layers or chains are hardly coupled or since couplings cancel, and a lone layer or chain of such spins never quite orders. So the Monte Carlo's figure is only an estimate: the temperature at which the order spreads across the finite sample that was simulated, or across one of its layers. Whether and where the real crystal orders would depend on its anisotropy and on quantum fluctuations, which are left out. The Curie–Weiss temperature is −13 K for these classical spins."]}, "run_times": {"this_property": ["r²SCAN+rVV10 single point, 6 runs (30 atoms, spin-polarised): from 46 s (12 k-points) to 83 s (15 k-points) on 16 vCPUs (Intel Xeon), summing to 6.5 min.", "UppASD, classical Heisenberg Monte Carlo temperature scan with the model's ground state (2 spins and 12 couplings per cell, supercells of some thousands of spins): 97 s on 16 vCPUs (AMD EPYC).", "Together these used 2.2 vCPU-hours."]}}